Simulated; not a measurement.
{"material": "amorphous Sc₀.₈Nb₀.₂O₁.₇ on GaN", "family": "amorphous insulators on GaN and silicon carbide", "design": {"channel": "GaN", "host": "Sc", "guest": "Nb", "share": 0.2, "nitrogen": 0}, "what": "one periodic stack of partly crystallised Sc₀.₈Nb₀.₂O₁.₇ and GaN(0001), with two interfaces", "formula": "Ga120Nb8Sc32H18N120O77", "method": "Quenched from the melt with the learned potential PET-MAD, and partly relaxed in r²SCAN with the channel's inner planes held. The barriers use this stack's line-up, HSE06 edges for the channel, and dielectric-dependent PBE0 edges for the vibrating glass. The channel is two mirrored halves, whose backs are capped with hydrogen and face each other across a gap.", "check_against_measurements": {"summary": "Barriers for holes were compared with 18 photoemission values from three groups, mostly of simple oxides on GaN. A change of insulator within one group's values was 0.63 eV off, against 1.03 eV for predicting no change, but among the metal oxides alone it was hardly better than predicting no change. Barriers for electrons failed the same check (1.6 eV off, no better than no change), and oxynitrides, the interface's own dipole and the other properties are unchecked.", "properties": {"barrier for holes": {"bar": "missed, with an error in a change of 0.63 eV, where 0.5 was allowed and predicting no change gives 1.03", "least_change_taken_as_resolved": "0.65 eV"}}, "failed": {"barrier for electrons": "an error in a change of 1.63 eV, against a bar of 0.50 and 1.60 for predicting no change"}}, "known_limit": "Against 12 measured cases on GaN and SiC, ten of this method's conduction edges were within about 0.8 eV, as often high as low. MgO's was about 3 eV too low, and that of an oxide of Al and Ti 1.5 eV too high. So a change in the barrier for electrons between insulators was no better than predicting none.", "caveats": ["By our own rule, a cell is partly crystallised if its cations' strongest Bragg peak is over half a perfect crystal's. Glassy ones have 0.15 to 0.4 of it, and some lie between.", "The hybrid's gaps of these glasses can miss those of real films by about 2 eV either way. Silica's is 9.9 eV against a measured 8.9 (Afanas'ev and Stesmans, 2000), and MgO's barriers on GaN are 2.3 eV for holes and 0.1 for electrons, against a measured 1.2 and 2.8 (Supardan and colleagues, 2019)."], "quench_ps": 13.8, "partly_crystallised": true, "strongest_bragg_peak_of_the_cations": 0.634, "barriers_ev": {"electrons": 1.254, "holes": 1.165}, "r2scan_gap_at_one_k_point_ev": 2.423, "largest_force_left_ev_angstrom": 0.054, "structure_from_learned_potential": {"lattice_angstrom": [[9.567, 5.524, 0.0], [-9.567, 5.524, 0.0], [0.0, 0.0, 47.481]], "sites_fractional": [["Ga", 0.9997, 0.4987, 0.5901], ["Ga", 0.1686, 0.8349, 0.5908], ["Ga", 0.9997, 0.9979, 0.5901], ["Ga", 0.1672, 0.334, 0.5917], ["Ga", 0.3364, 0.6652, 0.592], ["Ga", 0.3361, 0.1656, 0.5915], ["Ga", 0.4985, 0.4973, 0.5917], ["Ga", 0.6668, 0.8322, 0.5904], ["Ga", 0.4998, 0.9991, 0.593], ["Ga", 0.6656, 0.3342, 0.5911], ["Ga", 0.8345, 0.6658, 0.5908], ["Ga", 0.834, 0.1652, 0.5901], ["N", 0.1696, 0.6673, 0.578], ["N", 0.3352, 0.0, 0.5776], ["N", 0.1682, 0.1667, 0.5782], ["N", 0.3336, 0.499, 0.5779], ["N", 0.5002, 0.8332, 0.5779], ["N", 0.4983, 0.3325, 0.5772], ["N", 0.6656, 0.6641, 0.5777], ["N", 0.8332, 0.9976, 0.5768], ["N", 0.6658, 0.166, 0.5785], ["N", 0.8331, 0.499, 0.5775], ["N", 0.0012, 0.8323, 0.577], ["N", 0.0013, 0.3324, 0.577], ["Ga", 0.1676, 0.6671, 0.5366], ["Ga", 0.3339, 0.0001, 0.5366], ["Ga", 0.1673, 0.1671, 0.5367], ["Ga", 0.3335, 0.5, 0.5366], ["Ga", 0.4998, 0.8334, 0.5367], ["Ga", 0.4996, 0.3333, 0.5364], ["Ga", 0.6663, 0.666, 0.5365], ["Ga", 0.8333, 0.9996, 0.536], ["Ga", 0.6661, 0.1663, 0.5368], ["Ga", 0.8333, 0.4999, 0.5363], ["Ga", 0.0003, 0.8333, 0.5361], ["Ga", 0.0006, 0.3333, 0.5362], ["N", 0.0, 0.5, 0.5227], ["N", 0.1667, 0.8333, 0.5227], ["N", 0.0, 0.0, 0.5227], ["N", 0.1667, 0.3333, 0.5227], ["N", 0.3333, 0.6667, 0.5227], ["N", 0.3333, 0.1667, 0.5227], ["N", 0.5, 0.5, 0.5227], ["N", 0.6667, 0.8333, 0.5227], ["N", 0.5, 0.0, 0.5227], ["N", 0.6667, 0.3333, 0.5227], ["N", 0.8333, 0.6667, 0.5227], ["N", 0.8333, 0.1667, 0.5227], ["Ga", 0.0, 0.5, 0.4815], ["Ga", 0.1667, 0.8333, 0.4815], ["Ga", 0.0, 0.0, 0.4815], ["Ga", 0.1667, 0.3333, 0.4815], ["Ga", 0.3333, 0.6667, 0.4815], ["Ga", 0.3333, 0.1667, 0.4815], ["Ga", 0.5, 0.5, 0.4815], ["Ga", 0.6667, 0.8333, 0.4815], ["Ga", 0.5, 0.0, 0.4815], ["Ga", 0.6667, 0.3333, 0.4815], ["Ga", 0.8333, 0.6667, 0.4815], ["Ga", 0.8333, 0.1667, 0.4815], ["N", 0.1667, 0.6667, 0.468], ["N", 0.3333, 1.0, 0.468], ["N", 0.1667, 0.1667, 0.468], ["N", 0.3333, 0.5, 0.468], ["N", 0.5, 0.8333, 0.468], ["N", 0.5, 0.3333, 0.468], ["N", 0.6667, 0.6667, 0.468], ["N", 0.8333, 1.0, 0.468], ["N", 0.6667, 0.1667, 0.468], ["N", 0.8333, 0.5, 0.468], ["N", 0.0, 0.8333, 0.468], ["N", 1.0, 0.3333, 0.468], ["Ga", 0.1667, 0.6667, 0.4268], ["Ga", 0.3333, 1.0, 0.4268], ["Ga", 0.1667, 0.1667, 0.4268], ["Ga", 0.3333, 0.5, 0.4268], ["Ga", 0.5, 0.8333, 0.4268], ["Ga", 0.5, 0.3333, 0.4268], ["Ga", 0.6667, 0.6667, 0.4268], ["Ga", 0.8333, 1.0, 0.4268], ["Ga", 0.6667, 0.1667, 0.4268], ["Ga", 0.8333, 0.5, 0.4268], ["Ga", 0.0, 0.8333, 0.4268], ["Ga", 1.0, 0.3333, 0.4268], ["N", 0.0, 0.5, 0.4133], ["N", 0.1667, 0.8333, 0.4133], ["N", 0.0, 0.0, 0.4133], ["N", 0.1667, 0.3333, 0.4133], ["N", 0.3333, 0.6667, 0.4133], ["N", 0.3333, 0.1667, 0.4133], ["N", 0.5, 0.5, 0.4133], ["N", 0.6667, 0.8333, 0.4133], ["N", 0.5, 0.0, 0.4133], ["N", 0.6667, 0.3333, 0.4133], ["N", 0.8333, 0.6667, 0.4133], ["N", 0.8333, 0.1667, 0.4133], ["Ga", 0.0, 0.5, 0.3721], ["Ga", 0.1667, 0.8333, 0.3721], ["Ga", 0.0, 0.0, 0.3721], ["Ga", 0.1667, 0.3333, 0.3721], ["Ga", 0.3333, 0.6667, 0.3721], ["Ga", 0.3333, 0.1667, 0.3721], ["Ga", 0.5, 0.5, 0.3721], ["Ga", 0.6667, 0.8333, 0.3721], ["Ga", 0.5, 0.0, 0.3721], ["Ga", 0.6667, 0.3333, 0.3721], ["Ga", 0.8333, 0.6667, 0.3721], ["Ga", 0.8333, 0.1667, 0.3721], ["N", 0.1667, 0.6667, 0.3586], ["N", 0.3333, 1.0, 0.3586], ["N", 0.1667, 0.1667, 0.3586], ["N", 0.3333, 0.5, 0.3586], ["N", 0.5, 0.8333, 0.3586], ["N", 0.5, 0.3333, 0.3586], ["N", 0.6667, 0.6667, 0.3586], ["N", 0.8333, 1.0, 0.3586], ["N", 0.6667, 0.1667, 0.3586], ["N", 0.8333, 0.5, 0.3586], ["N", 0.0, 0.8333, 0.3586], ["N", 1.0, 0.3333, 0.3586], ["H", 0.3333, 1.0, 0.3372], ["H", 0.1667, 0.1667, 0.3372], ["H", 0.3333, 0.5, 0.3372], ["H", 0.5, 0.8333, 0.3372], ["H", 0.6667, 0.6667, 0.3372], ["H", 0.6667, 0.1667, 0.3372], ["H", 0.8333, 0.5, 0.3372], ["H", 0.0, 0.8333, 0.3372], ["H", 1.0, 0.3333, 0.3372], ["Ga", 0.0016, 0.5042, 0.9991], ["Ga", 0.167, 0.8379, 0.9995], ["Ga", 0.9999, 0.005, 0.0003], ["Ga", 0.167, 0.3377, 0.9976], ["Ga", 0.3335, 0.6689, 0.9988], ["Ga", 0.3303, 0.1707, 0.0034], ["Ga", 0.4997, 0.5063, 0.0003], ["Ga", 0.6675, 0.8373, 0.0009], ["Ga", 0.501, 0.0048, 0.0001], ["Ga", 0.6691, 0.337, 0.9993], ["Ga", 0.8341, 0.6725, 0.9998], ["Ga", 0.8352, 0.1724, 0.9976], ["N", 0.168, 0.6709, 0.0126], ["N", 0.334, 0.0026, 0.0137], ["N", 0.1622, 0.1717, 0.0142], ["N", 0.3317, 0.502, 0.0132], ["N", 0.4995, 0.8365, 0.0127], ["N", 0.5031, 0.3393, 0.0134], ["N", 0.6676, 0.6703, 0.0137], ["N", 0.8329, 0.0055, 0.0129], ["N", 0.6686, 0.1703, 0.0128], ["N", 0.8348, 0.5051, 0.0126], ["N", 0.0005, 0.8384, 0.0137], ["N", 0.0005, 0.3379, 0.0126], ["Ga", 0.1669, 0.667, 0.0541], ["Ga", 0.3333, 0.9995, 0.0548], ["Ga", 0.1653, 0.1678, 0.055], ["Ga", 0.3325, 0.4996, 0.0543], ["Ga", 0.4997, 0.8334, 0.0544], ["Ga", 0.5014, 0.3348, 0.0547], ["Ga", 0.667, 0.6669, 0.0548], ["Ga", 0.8338, 0.0015, 0.0543], ["Ga", 0.6676, 0.1673, 0.0542], ["Ga", 0.8339, 0.5008, 0.0542], ["Ga", 0.0003, 0.8341, 0.0546], ["Ga", 0.0002, 0.3338, 0.0538], ["N", 0.0, 0.5, 0.0682], ["N", 0.1667, 0.8333, 0.0682], ["N", 0.0, 0.0, 0.0682], ["N", 0.1667, 0.3333, 0.0682], ["N", 0.3333, 0.6667, 0.0682], ["N", 0.3333, 0.1667, 0.0682], ["N", 0.5, 0.5, 0.0682], ["N", 0.6667, 0.8333, 0.0682], ["N", 0.5, 0.0, 0.0682], ["N", 0.6667, 0.3333, 0.0682], ["N", 0.8333, 0.6667, 0.0682], ["N", 0.8333, 0.1667, 0.0682], ["Ga", 0.0, 0.5, 0.1094], ["Ga", 0.1667, 0.8333, 0.1094], ["Ga", 0.0, 0.0, 0.1094], ["Ga", 0.1667, 0.3333, 0.1094], ["Ga", 0.3333, 0.6667, 0.1094], ["Ga", 0.3333, 0.1667, 0.1094], ["Ga", 0.5, 0.5, 0.1094], ["Ga", 0.6667, 0.8333, 0.1094], ["Ga", 0.5, 0.0, 0.1094], ["Ga", 0.6667, 0.3333, 0.1094], ["Ga", 0.8333, 0.6667, 0.1094], ["Ga", 0.8333, 0.1667, 0.1094], ["N", 0.1667, 0.6667, 0.1229], ["N", 0.3333, 1.0, 0.1229], ["N", 0.1667, 0.1667, 0.1229], ["N", 0.3333, 0.5, 0.1229], ["N", 0.5, 0.8333, 0.1229], ["N", 0.5, 0.3333, 0.1229], ["N", 0.6667, 0.6667, 0.1229], ["N", 0.8333, 1.0, 0.1229], ["N", 0.6667, 0.1667, 0.1229], ["N", 0.8333, 0.5, 0.1229], ["N", 0.0, 0.8333, 0.1229], ["N", 1.0, 0.3333, 0.1229], ["Ga", 0.1667, 0.6667, 0.1641], ["Ga", 0.3333, 1.0, 0.1641], ["Ga", 0.1667, 0.1667, 0.1641], ["Ga", 0.3333, 0.5, 0.1641], ["Ga", 0.5, 0.8333, 0.1641], ["Ga", 0.5, 0.3333, 0.1641], ["Ga", 0.6667, 0.6667, 0.1641], ["Ga", 0.8333, 1.0, 0.1641], ["Ga", 0.6667, 0.1667, 0.1641], ["Ga", 0.8333, 0.5, 0.1641], ["Ga", 0.0, 0.8333, 0.1641], ["Ga", 1.0, 0.3333, 0.1641], ["N", 0.0, 0.5, 0.1776], ["N", 0.1667, 0.8333, 0.1776], ["N", 0.0, 0.0, 0.1776], ["N", 0.1667, 0.3333, 0.1776], ["N", 0.3333, 0.6667, 0.1776], ["N", 0.3333, 0.1667, 0.1776], ["N", 0.5, 0.5, 0.1776], ["N", 0.6667, 0.8333, 0.1776], ["N", 0.5, 0.0, 0.1776], ["N", 0.6667, 0.3333, 0.1776], ["N", 0.8333, 0.6667, 0.1776], ["N", 0.8333, 0.1667, 0.1776], ["Ga", 0.0, 0.5, 0.2188], ["Ga", 0.1667, 0.8333, 0.2188], ["Ga", 0.0, 0.0, 0.2188], ["Ga", 0.1667, 0.3333, 0.2188], ["Ga", 0.3333, 0.6667, 0.2188], ["Ga", 0.3333, 0.1667, 0.2188], ["Ga", 0.5, 0.5, 0.2188], ["Ga", 0.6667, 0.8333, 0.2188], ["Ga", 0.5, 0.0, 0.2188], ["Ga", 0.6667, 0.3333, 0.2188], ["Ga", 0.8333, 0.6667, 0.2188], ["Ga", 0.8333, 0.1667, 0.2188], ["N", 0.1667, 0.6667, 0.2323], ["N", 0.3333, 1.0, 0.2323], ["N", 0.1667, 0.1667, 0.2323], ["N", 0.3333, 0.5, 0.2323], ["N", 0.5, 0.8333, 0.2323], ["N", 0.5, 0.3333, 0.2323], ["N", 0.6667, 0.6667, 0.2323], ["N", 0.8333, 1.0, 0.2323], ["N", 0.6667, 0.1667, 0.2323], ["N", 0.8333, 0.5, 0.2323], ["N", 0.0, 0.8333, 0.2323], ["N", 1.0, 0.3333, 0.2323], ["H", 0.3333, 1.0, 0.2538], ["H", 0.1667, 0.1667, 0.2538], ["H", 0.3333, 0.5, 0.2538], ["H", 0.5, 0.8333, 0.2538], ["H", 0.6667, 0.6667, 0.2538], ["H", 0.6667, 0.1667, 0.2538], ["H", 0.8333, 0.5, 0.2538], ["H", 0.0, 0.8333, 0.2538], ["H", 1.0, 0.3333, 0.2538], ["O", 0.0497, 0.7073, 0.6793], ["O", 0.3991, 0.1378, 0.9213], ["Sc", 0.3434, 0.9984, 0.6592], ["O", 0.7287, 0.6704, 0.7977], ["Sc", 0.0087, 0.187, 0.9333], ["O", 0.01, 0.4956, 0.6285], ["O", 0.6127, 0.6889, 0.7408], ["Nb", 0.1671, 0.806, 0.711], ["O", 0.4827, 0.9808, 0.6316], ["O", 0.9842, 0.7087, 0.8575], ["Sc", 0.1713, 0.512, 0.9348], ["O", 0.1995, 0.1612, 0.7458], ["O", 0.8188, 0.3858, 0.8593], ["O", 0.4941, 0.3111, 0.7296], ["Sc", 0.5409, 0.9009, 0.8293], ["O", 0.3317, 0.3607, 0.8596], ["O", 0.1559, 0.1473, 0.9117], ["O", 0.6536, 0.5277, 0.8528], ["O", 0.5035, 0.7495, 0.8607], ["Nb", 0.3704, 0.2352, 0.7636], ["Sc", 0.7036, 0.8308, 0.7074], ["O", 0.5515, 0.8008, 0.7934], ["O", 0.3135, 0.9044, 0.9063], ["Sc", 0.4915, 0.3343, 0.9461], ["Sc", 0.3541, 0.5488, 0.8568], ["O", 0.3267, 0.8128, 0.6737], ["Sc", 0.7012, 0.8813, 0.8819], ["O", 0.6755, 0.8237, 0.9616], ["O", 0.0531, 0.8613, 0.7283], ["Sc", 0.9892, 0.3312, 0.6515], ["O", 0.8499, 0.9956, 0.9135], ["O", 0.1556, 0.846, 0.9609], ["O", 0.1524, 0.0014, 0.6767], ["O", 0.8699, 0.0035, 0.7235], ["Sc", 0.1567, 0.4849, 0.7172], ["O", 0.0018, 0.5149, 0.9591], ["O", 0.3388, 0.6571, 0.96], ["Sc", 0.166, 0.6612, 0.6504], ["O", 0.9976, 0.8471, 0.9164], ["O", 0.4467, 0.5442, 0.8169], ["Sc", 0.8361, 0.003, 0.6522], ["O", 0.3416, 0.3206, 0.6719], ["O", 0.2203, 0.0455, 0.8607], ["O", 0.5083, 0.2389, 0.8597], ["Sc", 0.3782, 0.0714, 0.8348], ["O", 0.3752, 0.221, 0.8055], ["Nb", 0.827, 0.8428, 0.9373], ["O", 0.1543, 0.3463, 0.9587], ["O", 0.0012, 0.9953, 0.6296], ["Sc", 0.6706, 0.6601, 0.6518], ["O", 0.1689, 0.3338, 0.6312], ["Sc", 0.0369, 0.8992, 0.8753], ["Sc", 0.3284, 0.2207, 0.8874], ["Sc", 0.6741, 0.4239, 0.8852], ["O", 0.3147, 0.1844, 0.9656], ["O", 0.4185, 0.1003, 0.7605], ["O", 0.4981, 0.4974, 0.6313], ["Sc", 0.6796, 0.1869, 0.8568], ["O", 0.8502, 0.8574, 0.8589], ["O", 0.5081, 0.3943, 0.9067], ["Nb", 0.5648, 0.6467, 0.7832], ["O", 0.8505, 0.7019, 0.9605], ["O", 0.7058, 0.0216, 0.8552], ["O", 0.3413, 0.1609, 0.6312], ["Sc", 0.9988, 0.5427, 0.8758], ["O", 0.6199, 0.4917, 0.6807], ["O", 0.3421, 0.6597, 0.6317], ["O", 0.1777, 0.6674, 0.7305], ["O", 0.2046, 0.6015, 0.8601], ["Sc", 0.8323, 0.3387, 0.9355], ["O", 0.0058, 0.1525, 0.6773], ["Sc", 0.1698, 0.1666, 0.6521], ["O", 0.5064, 0.0138, 0.9605], ["Sc", 0.0052, 0.6831, 0.9372], ["O", 0.8379, 0.6828, 0.6293], ["O", 0.5064, 0.1811, 0.6773], ["O", 0.6883, 0.1387, 0.7302], ["O", 0.0022, 0.351, 0.9134], ["O", 0.5007, 0.512, 0.961], ["Nb", 0.8467, 0.1702, 0.7115], ["O", 0.6411, 0.3466, 0.629], ["Nb", 0.3313, 0.7656, 0.8862], ["O", 0.3351, 0.9764, 0.7094], ["Nb", 0.5184, 0.3331, 0.6574], ["O", 0.5606, 0.0894, 0.8223], ["O", 0.1656, 0.8349, 0.6302], ["Sc", 0.0655, 0.0396, 0.7152], ["O", 0.5242, 0.8807, 0.9076], ["Sc", 0.9968, 0.8263, 0.6539], ["O", 0.6668, 0.3374, 0.9599], ["O", 0.3277, 0.4837, 0.7105], ["Nb", 0.5002, 0.0369, 0.9227], ["Sc", 0.4738, 0.3875, 0.8316], ["O", 0.8281, 0.8229, 0.6763], ["O", 0.3691, 0.8842, 0.8524], ["Sc", 0.188, 0.0262, 0.9402], ["Sc", 0.5129, 0.141, 0.722], ["O", 0.6853, 0.9706, 0.6821], ["O", 0.6827, 0.7259, 0.9121], ["O", 0.8536, 0.5138, 0.9097], ["O", 0.6682, 0.834, 0.6299], ["Sc", 0.8125, 0.6902, 0.8373], ["O", 0.3478, 0.5971, 0.9048], ["O", 0.4504, 0.4516, 0.7655], ["O", 0.5294, 0.6827, 0.6779], ["O", 0.8484, 0.1918, 0.9587], ["Sc", 0.4984, 0.6641, 0.9372], ["Sc", 0.5054, 0.838, 0.6558], ["O", 0.0014, 0.3036, 0.7311], ["O", 0.1396, 0.6549, 0.9085], ["O", 0.8524, 0.1605, 0.6283], ["O", 0.1529, 0.4961, 0.6748], ["Sc", 0.5014, 0.4954, 0.7212], ["Sc", 0.3389, 0.5005, 0.6631], ["O", 0.6619, 0.1926, 0.9051], ["O", 0.8518, 0.2833, 0.6825], ["O", 0.996, 0.0104, 0.9603]]}, "structure_after_r2scan": {"lattice_angstrom": [[9.567, 5.524, 0.0], [-9.567, 5.524, 0.0], [0.0, 0.0, 47.481]], "sites_fractional": [["Ga", 0.9992, 0.4974, 0.5901], ["Ga", 0.1681, 0.8337, 0.5908], ["Ga", 0.9993, 0.9969, 0.5903], ["Ga", 0.1667, 0.3329, 0.5919], ["Ga", 0.3359, 0.664, 0.5921], ["Ga", 0.3356, 0.1645, 0.5915], ["Ga", 0.498, 0.4962, 0.5917], ["Ga", 0.6663, 0.8311, 0.5906], ["Ga", 0.4993, 0.9979, 0.5929], ["Ga", 0.6653, 0.3335, 0.5911], ["Ga", 0.834, 0.6651, 0.5907], ["Ga", 0.8338, 0.1642, 0.5902], ["N", 0.1693, 0.6663, 0.5781], ["N", 0.3349, 0.9992, 0.5777], ["N", 0.1679, 0.1657, 0.5784], ["N", 0.3331, 0.4979, 0.578], ["N", 0.4999, 0.8322, 0.578], ["N", 0.498, 0.3317, 0.5773], ["N", 0.665, 0.6633, 0.5778], ["N", 0.8329, 0.9966, 0.577], ["N", 0.6657, 0.1654, 0.5786], ["N", 0.8328, 0.4983, 0.5775], ["N", 0.001, 0.8317, 0.5772], ["N", 0.001, 0.3313, 0.5771], ["Ga", 0.1676, 0.6669, 0.5367], ["Ga", 0.3339, 0.0001, 0.5366], ["Ga", 0.1672, 0.167, 0.5368], ["Ga", 0.3333, 0.4998, 0.5367], ["Ga", 0.4997, 0.8334, 0.5368], ["Ga", 0.4995, 0.3333, 0.5364], ["Ga", 0.6662, 0.666, 0.5365], ["Ga", 0.8332, 0.9994, 0.5361], ["Ga", 0.666, 0.1662, 0.5369], ["Ga", 0.8331, 0.4998, 0.5363], ["Ga", 0.0002, 0.8331, 0.5362], ["Ga", 0.0006, 0.3331, 0.5362], ["N", 0.0, 0.5, 0.5227], ["N", 0.1667, 0.8333, 0.5227], ["N", 0.0, 0.0, 0.5227], ["N", 0.1667, 0.3333, 0.5227], ["N", 0.3333, 0.6667, 0.5227], ["N", 0.3333, 0.1667, 0.5227], ["N", 0.5, 0.5, 0.5227], ["N", 0.6667, 0.8333, 0.5227], ["N", 0.5, 0.0, 0.5227], ["N", 0.6667, 0.3333, 0.5227], ["N", 0.8333, 0.6667, 0.5227], ["N", 0.8333, 0.1667, 0.5227], ["Ga", 0.0, 0.5, 0.4815], ["Ga", 0.1667, 0.8333, 0.4815], ["Ga", 0.0, 0.0, 0.4815], ["Ga", 0.1667, 0.3333, 0.4815], ["Ga", 0.3333, 0.6667, 0.4815], ["Ga", 0.3333, 0.1667, 0.4815], ["Ga", 0.5, 0.5, 0.4815], ["Ga", 0.6667, 0.8333, 0.4815], ["Ga", 0.5, 0.0, 0.4815], ["Ga", 0.6667, 0.3333, 0.4815], ["Ga", 0.8333, 0.6667, 0.4815], ["Ga", 0.8333, 0.1667, 0.4815], ["N", 0.1667, 0.6667, 0.468], ["N", 0.3333, 1.0, 0.468], ["N", 0.1667, 0.1667, 0.468], ["N", 0.3333, 0.5, 0.468], ["N", 0.5, 0.8333, 0.468], ["N", 0.5, 0.3333, 0.468], ["N", 0.6667, 0.6667, 0.468], ["N", 0.8333, 1.0, 0.468], ["N", 0.6667, 0.1667, 0.468], ["N", 0.8333, 0.5, 0.468], ["N", 0.0, 0.8333, 0.468], ["N", 1.0, 0.3333, 0.468], ["Ga", 0.1667, 0.6667, 0.4268], ["Ga", 0.3333, 1.0, 0.4268], ["Ga", 0.1667, 0.1667, 0.4268], ["Ga", 0.3333, 0.5, 0.4268], ["Ga", 0.5, 0.8333, 0.4268], ["Ga", 0.5, 0.3333, 0.4268], ["Ga", 0.6667, 0.6667, 0.4268], ["Ga", 0.8333, 1.0, 0.4268], ["Ga", 0.6667, 0.1667, 0.4268], ["Ga", 0.8333, 0.5, 0.4268], ["Ga", 0.0, 0.8333, 0.4268], ["Ga", 1.0, 0.3333, 0.4268], ["N", 0.0, 0.5, 0.4133], ["N", 0.1667, 0.8333, 0.4133], ["N", 0.0, 0.0, 0.4133], ["N", 0.1667, 0.3333, 0.4133], ["N", 0.3333, 0.6667, 0.4133], ["N", 0.3333, 0.1667, 0.4133], ["N", 0.5, 0.5, 0.4133], ["N", 0.6667, 0.8333, 0.4133], ["N", 0.5, 0.0, 0.4133], ["N", 0.6667, 0.3333, 0.4133], ["N", 0.8333, 0.6667, 0.4133], ["N", 0.8333, 0.1667, 0.4133], ["Ga", 0.0, 0.5, 0.3721], ["Ga", 0.1667, 0.8333, 0.3721], ["Ga", 0.0, 0.0, 0.3721], ["Ga", 0.1667, 0.3333, 0.3721], ["Ga", 0.3333, 0.6667, 0.3721], ["Ga", 0.3333, 0.1667, 0.3721], ["Ga", 0.5, 0.5, 0.3721], ["Ga", 0.6667, 0.8333, 0.3721], ["Ga", 0.5, 0.0, 0.3721], ["Ga", 0.6667, 0.3333, 0.3721], ["Ga", 0.8333, 0.6667, 0.3721], ["Ga", 0.8333, 0.1667, 0.3721], ["N", 0.1667, 0.6667, 0.3586], ["N", 0.3333, 1.0, 0.3586], ["N", 0.1667, 0.1667, 0.3586], ["N", 0.3333, 0.5, 0.3586], ["N", 0.5, 0.8333, 0.3586], ["N", 0.5, 0.3333, 0.3586], ["N", 0.6667, 0.6667, 0.3586], ["N", 0.8333, 1.0, 0.3586], ["N", 0.6667, 0.1667, 0.3586], ["N", 0.8333, 0.5, 0.3586], ["N", 0.0, 0.8333, 0.3586], ["N", 1.0, 0.3333, 0.3586], ["H", 0.3333, 1.0, 0.3372], ["H", 0.1667, 0.1667, 0.3372], ["H", 0.3333, 0.5, 0.3372], ["H", 0.5, 0.8333, 0.3372], ["H", 0.6667, 0.6667, 0.3372], ["H", 0.6667, 0.1667, 0.3372], ["H", 0.8333, 0.5, 0.3372], ["H", 0.0, 0.8333, 0.3372], ["H", 1.0, 0.3333, 0.3372], ["Ga", 0.0013, 0.5012, 0.9991], ["Ga", 0.1665, 0.8346, 0.9995], ["Ga", 0.9996, 0.0021, 0.0003], ["Ga", 0.1665, 0.3347, 0.9978], ["Ga", 0.3333, 0.6659, 0.9988], ["Ga", 0.3296, 0.1676, 0.0035], ["Ga", 0.4993, 0.5031, 0.0001], ["Ga", 0.6675, 0.8344, 0.0008], ["Ga", 0.5007, 0.0022, 0.0001], ["Ga", 0.669, 0.3341, 0.9994], ["Ga", 0.8341, 0.6699, 0.9998], ["Ga", 0.8351, 0.1694, 0.9977], ["N", 0.1678, 0.6681, 0.0126], ["N", 0.3338, 0.9999, 0.0137], ["N", 0.1618, 0.169, 0.0143], ["N", 0.3318, 0.4994, 0.0133], ["N", 0.4997, 0.8341, 0.0127], ["N", 0.5028, 0.3364, 0.0133], ["N", 0.6674, 0.6676, 0.0137], ["N", 0.8328, 0.0027, 0.0129], ["N", 0.6685, 0.1677, 0.0129], ["N", 0.8348, 0.5027, 0.0126], ["N", 0.0005, 0.836, 0.0137], ["N", 0.0003, 0.3353, 0.0128], ["Ga", 0.1668, 0.6666, 0.0541], ["Ga", 0.3333, 0.9992, 0.0548], ["Ga", 0.165, 0.1675, 0.0549], ["Ga", 0.3324, 0.4993, 0.0542], ["Ga", 0.4995, 0.8331, 0.0543], ["Ga", 0.5014, 0.3346, 0.0546], ["Ga", 0.6669, 0.6666, 0.0547], ["Ga", 0.8336, 0.0012, 0.0543], ["Ga", 0.6676, 0.1669, 0.0542], ["Ga", 0.8339, 0.5005, 0.0542], ["Ga", 0.0002, 0.8339, 0.0546], ["Ga", 0.0003, 0.3335, 0.0539], ["N", 0.0, 0.5, 0.0682], ["N", 0.1667, 0.8333, 0.0682], ["N", 0.0, 0.0, 0.0682], ["N", 0.1667, 0.3333, 0.0682], ["N", 0.3333, 0.6667, 0.0682], ["N", 0.3333, 0.1667, 0.0682], ["N", 0.5, 0.5, 0.0682], ["N", 0.6667, 0.8333, 0.0682], ["N", 0.5, 0.0, 0.0682], ["N", 0.6667, 0.3333, 0.0682], ["N", 0.8333, 0.6667, 0.0682], ["N", 0.8333, 0.1667, 0.0682], ["Ga", 0.0, 0.5, 0.1094], ["Ga", 0.1667, 0.8333, 0.1094], ["Ga", 0.0, 0.0, 0.1094], ["Ga", 0.1667, 0.3333, 0.1094], ["Ga", 0.3333, 0.6667, 0.1094], ["Ga", 0.3333, 0.1667, 0.1094], ["Ga", 0.5, 0.5, 0.1094], ["Ga", 0.6667, 0.8333, 0.1094], ["Ga", 0.5, 0.0, 0.1094], ["Ga", 0.6667, 0.3333, 0.1094], ["Ga", 0.8333, 0.6667, 0.1094], ["Ga", 0.8333, 0.1667, 0.1094], ["N", 0.1667, 0.6667, 0.1229], ["N", 0.3333, 1.0, 0.1229], ["N", 0.1667, 0.1667, 0.1229], ["N", 0.3333, 0.5, 0.1229], ["N", 0.5, 0.8333, 0.1229], ["N", 0.5, 0.3333, 0.1229], ["N", 0.6667, 0.6667, 0.1229], ["N", 0.8333, 1.0, 0.1229], ["N", 0.6667, 0.1667, 0.1229], ["N", 0.8333, 0.5, 0.1229], ["N", 0.0, 0.8333, 0.1229], ["N", 1.0, 0.3333, 0.1229], ["Ga", 0.1667, 0.6667, 0.1641], ["Ga", 0.3333, 1.0, 0.1641], ["Ga", 0.1667, 0.1667, 0.1641], ["Ga", 0.3333, 0.5, 0.1641], ["Ga", 0.5, 0.8333, 0.1641], ["Ga", 0.5, 0.3333, 0.1641], ["Ga", 0.6667, 0.6667, 0.1641], ["Ga", 0.8333, 1.0, 0.1641], ["Ga", 0.6667, 0.1667, 0.1641], ["Ga", 0.8333, 0.5, 0.1641], ["Ga", 0.0, 0.8333, 0.1641], ["Ga", 1.0, 0.3333, 0.1641], ["N", 0.0, 0.5, 0.1776], ["N", 0.1667, 0.8333, 0.1776], ["N", 0.0, 0.0, 0.1776], ["N", 0.1667, 0.3333, 0.1776], ["N", 0.3333, 0.6667, 0.1776], ["N", 0.3333, 0.1667, 0.1776], ["N", 0.5, 0.5, 0.1776], ["N", 0.6667, 0.8333, 0.1776], ["N", 0.5, 0.0, 0.1776], ["N", 0.6667, 0.3333, 0.1776], ["N", 0.8333, 0.6667, 0.1776], ["N", 0.8333, 0.1667, 0.1776], ["Ga", 0.0, 0.5, 0.2188], ["Ga", 0.1667, 0.8333, 0.2188], ["Ga", 0.0, 0.0, 0.2188], ["Ga", 0.1667, 0.3333, 0.2188], ["Ga", 0.3333, 0.6667, 0.2188], ["Ga", 0.3333, 0.1667, 0.2188], ["Ga", 0.5, 0.5, 0.2188], ["Ga", 0.6667, 0.8333, 0.2188], ["Ga", 0.5, 0.0, 0.2188], ["Ga", 0.6667, 0.3333, 0.2188], ["Ga", 0.8333, 0.6667, 0.2188], ["Ga", 0.8333, 0.1667, 0.2188], ["N", 0.1667, 0.6667, 0.2323], ["N", 0.3333, 1.0, 0.2323], ["N", 0.1667, 0.1667, 0.2323], ["N", 0.3333, 0.5, 0.2323], ["N", 0.5, 0.8333, 0.2323], ["N", 0.5, 0.3333, 0.2323], ["N", 0.6667, 0.6667, 0.2323], ["N", 0.8333, 1.0, 0.2323], ["N", 0.6667, 0.1667, 0.2323], ["N", 0.8333, 0.5, 0.2323], ["N", 0.0, 0.8333, 0.2323], ["N", 1.0, 0.3333, 0.2323], ["H", 0.3333, 1.0, 0.2538], ["H", 0.1667, 0.1667, 0.2538], ["H", 0.3333, 0.5, 0.2538], ["H", 0.5, 0.8333, 0.2538], ["H", 0.6667, 0.6667, 0.2538], ["H", 0.6667, 0.1667, 0.2538], ["H", 0.8333, 0.5, 0.2538], ["H", 0.0, 0.8333, 0.2538], ["H", 1.0, 0.3333, 0.2538], ["O", 0.0473, 0.7027, 0.679], ["O", 0.3956, 0.1255, 0.9215], ["Sc", 0.3413, 0.9954, 0.6588], ["O", 0.7243, 0.6559, 0.7976], ["Sc", 0.0079, 0.1795, 0.9329], ["O", 0.0085, 0.4923, 0.6285], ["O", 0.6113, 0.6802, 0.7407], ["Nb", 0.1658, 0.8013, 0.7106], ["O", 0.4805, 0.9773, 0.6315], ["O", 0.9824, 0.6949, 0.8582], ["Sc", 0.1715, 0.5046, 0.9348], ["O", 0.195, 0.1512, 0.7461], ["O", 0.8181, 0.373, 0.8596], ["O", 0.4901, 0.3035, 0.7298], ["Sc", 0.5372, 0.8886, 0.8292], ["O", 0.3335, 0.35, 0.8595], ["O", 0.1564, 0.1413, 0.912], ["O", 0.655, 0.5164, 0.8528], ["O", 0.4992, 0.7373, 0.8613], ["Nb", 0.3665, 0.2262, 0.7636], ["Sc", 0.7007, 0.8251, 0.7074], ["O", 0.5467, 0.7874, 0.7935], ["O", 0.3143, 0.8937, 0.9061], ["Sc", 0.4895, 0.3256, 0.946], ["Sc", 0.3513, 0.5357, 0.8562], ["O", 0.3242, 0.81, 0.6738], ["Sc", 0.7002, 0.8697, 0.8817], ["O", 0.6764, 0.8184, 0.9617], ["O", 0.0505, 0.8545, 0.7281], ["Sc", 0.9868, 0.3284, 0.6516], ["O", 0.8495, 0.987, 0.9133], ["O", 0.1544, 0.8385, 0.9609], ["O", 0.1517, 0.9974, 0.6767], ["O", 0.8665, 0.9966, 0.7238], ["Sc", 0.1532, 0.4799, 0.7172], ["O", 0.0003, 0.5077, 0.9593], ["O", 0.338, 0.6506, 0.9602], ["Sc", 0.1637, 0.6574, 0.6503], ["O", 0.9968, 0.8388, 0.9165], ["O", 0.4444, 0.5334, 0.8173], ["Sc", 0.8348, 0.9997, 0.6523], ["O", 0.34, 0.3183, 0.6721], ["O", 0.2186, 0.0325, 0.8609], ["O", 0.5061, 0.2257, 0.8596], ["Sc", 0.3754, 0.0607, 0.8342], ["O", 0.3738, 0.2113, 0.8056], ["Nb", 0.8269, 0.8355, 0.9373], ["O", 0.1525, 0.3388, 0.9589], ["O", 0.0006, 0.993, 0.6298], ["Sc", 0.669, 0.6565, 0.6519], ["O", 0.1677, 0.3309, 0.6314], ["Sc", 0.0344, 0.885, 0.8751], ["Sc", 0.3272, 0.2089, 0.8871], ["Sc", 0.6741, 0.4124, 0.8852], ["O", 0.3132, 0.1764, 0.9657], ["O", 0.4177, 0.0939, 0.7606], ["O", 0.4967, 0.4948, 0.6313], ["Sc", 0.6765, 0.1754, 0.8565], ["O", 0.8466, 0.8416, 0.8588], ["O", 0.5079, 0.3821, 0.9066], ["Nb", 0.5627, 0.6359, 0.7828], ["O", 0.8504, 0.695, 0.9606], ["O", 0.7005, 0.0086, 0.8556], ["O", 0.3399, 0.1594, 0.6312], ["Sc", 0.9982, 0.5279, 0.8761], ["O", 0.6173, 0.4877, 0.6808], ["O", 0.3408, 0.6571, 0.6317], ["O", 0.1732, 0.6622, 0.7305], ["O", 0.2014, 0.5871, 0.8604], ["Sc", 0.8297, 0.33, 0.9355], ["O", 0.0033, 0.1471, 0.6775], ["Sc", 0.1681, 0.1637, 0.6524], ["O", 0.5058, 0.0068, 0.9607], ["Sc", 0.004, 0.6739, 0.9369], ["O", 0.836, 0.6807, 0.6293], ["O", 0.5024, 0.1775, 0.6774], ["O", 0.6876, 0.1329, 0.7306], ["O", 0.0008, 0.344, 0.9134], ["O", 0.4999, 0.505, 0.9609], ["Nb", 0.8452, 0.1645, 0.7118], ["O", 0.6404, 0.3449, 0.6291], ["Nb", 0.3309, 0.7541, 0.8859], ["O", 0.3338, 0.9716, 0.7099], ["Nb", 0.5164, 0.3296, 0.6573], ["O", 0.5565, 0.076, 0.8222], ["O", 0.1647, 0.8325, 0.6302], ["Sc", 0.0615, 0.0319, 0.7151], ["O", 0.5228, 0.8688, 0.9083], ["Sc", 0.9951, 0.8226, 0.6538], ["O", 0.666, 0.331, 0.9601], ["O", 0.3255, 0.4811, 0.7107], ["Nb", 0.4982, 0.0261, 0.9228], ["Sc", 0.4756, 0.379, 0.8314], ["O", 0.827, 0.8195, 0.6764], ["O", 0.3653, 0.8707, 0.8522], ["Sc", 0.1864, 0.0182, 0.9403], ["Sc", 0.5114, 0.1356, 0.722], ["O", 0.6838, 0.9662, 0.6823], ["O", 0.6819, 0.7166, 0.9125], ["O", 0.853, 0.5035, 0.9099], ["O", 0.6663, 0.8309, 0.63], ["Sc", 0.8137, 0.6768, 0.8368], ["O", 0.3462, 0.5869, 0.9054], ["O", 0.4479, 0.4427, 0.7658], ["O", 0.5273, 0.6791, 0.6778], ["O", 0.848, 0.1852, 0.9589], ["Sc", 0.4979, 0.6582, 0.9372], ["Sc", 0.5037, 0.8349, 0.6558], ["O", 0.9996, 0.2977, 0.7314], ["O", 0.1389, 0.6456, 0.9086], ["O", 0.852, 0.1573, 0.6284], ["O", 0.1517, 0.4928, 0.6748], ["Sc", 0.498, 0.4877, 0.7208], ["Sc", 0.3373, 0.4979, 0.6629], ["O", 0.6581, 0.1833, 0.9051], ["O", 0.8495, 0.2775, 0.6827], ["O", 0.9948, 0.0038, 0.9604]]}, "definitions": "The barrier for holes is the channel's valence edge less the insulator's, and that for electrons is the insulator's conduction edge less the channel's. By our own rule, the glass's valence edge passes over one filled level for every 20 anions, which in oxides usually puts it 0.2 to 0.7 eV under the highest, and with nitrogen can put it further. Its conduction edge passes over up to as many empty levels that are spread over fewer than ten atoms.", "run_times": ["r²SCAN and HSE06 on the channel's crystal (4 atoms): 11 s on 16 vCPUs (Intel Xeon).", "melt, quench and vibrations of the glass with PET-MAD, 6 runs (108 atoms): 2,754 to 2,903 s each on 4 vCPUs (AMD EPYC).", "r²SCAN relaxation of the glass in the DFT code, 6 runs (108 atoms): 147 to 1,071 s each on 16 vCPUs (AMD EPYC, Intel Xeon).", "levels of the glass in the DFT code, once with HSE06 and twice with dielectric-dependent PBE0, 6 runs (108 atoms): 247 to 573 s each on 16 vCPUs (AMD EPYC, Intel Xeon).", "melt and quench of the insulator on the channel with PET-MAD, 10 runs (285 atoms): 665 to 1,555 s each on 16 vCPUs (AMD EPYC, Intel Xeon).", "r²SCAN relaxation of the stack in the DFT code, 10 runs (375 atoms): 385 to 1,239 s each on 16 vCPUs (AMD EPYC, Intel Xeon)."]}